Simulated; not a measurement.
{"formula": "Y10In3Bi3", "space_group": "P-62m", "property": "plasma frequency and Fermi velocity", "method": {"name": "r²SCAN", "program": "The DFT code and BoltzTraP2 26.3.1", "known_error": "In our tests on 28 metals, its plasma frequencies missed the measured ones by 13% in the median and were mostly too high, most of all in the magnets Fe and FeSn, at 1.7 and 2.6 times the measured."}, "notes": ["BoltzTraP2 interpolated the bands from 297 irreducible k-points. The sums over the Fermi surface are at 300 K, without spin–orbit coupling. The plasma frequency is Drude's, unscreened. All electrons are taken to have one mean free path λ, which isn't calculated. Correlations that make electrons heavier are left out.", "These are the figures of the magnetic order that is given, and can change much with that order."], "caution": "The crystal's structure or ground state is in some doubt; see the notes after the results.", "values": {"plasma_frequency_eV": 1.4, "rms_fermi_velocity_1e5_m_per_s": 2.36, "resistivity_times_mean_free_path_1e-16_ohm_m2": 63.0, "lowest_plasma_frequency_eV": 1.12, "highest_plasma_frequency_eV": 1.53, "resistivity_times_mean_free_path_along_best_axis_1e-16_ohm_m2": 55.8, "resistivity_times_mean_free_path_along_worst_axis_1e-16_ohm_m2": 84.7, "spin_polarisation_of_current_percent": 28}, "structure": {"cell": {"a": 9.032, "c": 6.636}, "sites": [["Y", "3f", 0.2385, 0, 0], ["Y", "3g", 0.762, 0, 0.5], ["Y", "4h", "1/3", "2/3", 0.2425], ["In", "3f", 0.6064, 0, 0], ["Bi", "3g", 0.3951, 0, 0.5]], "relaxed_in": "r²SCAN", "starting_structure": "a calculated one from the Alexandria database"}, "ground_state": {"method": "r²SCAN", "program": "dft", "energy_above_hull_meV_per_atom": 0, "magnetic_order": "ferromagnetic", "kind_of_order_is_decided_in_this_method": false}, "notes_on_the_results": {"notes": ["The plasma frequency is 1.53 eV in the ab plane and 1.12 along c, with a root mean square of 1.40.", "The resistivity times λ is 55.8 × 10⁻¹⁶ Ω m² in the ab plane and 84.7 along c, with a harmonic mean of 63.0.", "The mean plasma frequency is 1.12 eV for the majority spin and 0.84 eV for the minority spin, which add in squares. In these sums the two spins have 0.18 and 0.22 states per eV and atom, with root-mean-square velocities of 2.80 and 1.91 × 10⁵ m/s. With one relaxation time, the current's spin polarisation is 28%, in favour of the majority spin.", "The remaining notes are on the crystal's structure and ground state.", "The magnetic order is undecided, since the lowest states are too close to rank with confidence. DFT often gives a metal weak moments that the real one lacks, so this one's may not be real."]}, "run_times": {"this_property": ["r²SCAN single point with band energies, 7 runs (16 atoms, 288 k-points, spin-polarised): from 54 s (bands at 20 k-points) to 3.0 min (bands at 320 k-points) on 16 vCPUs (AMD EPYC), summing to 15 min.", "BoltzTraP2, band interpolation and Boltzmann transport, 4 runs (16 atoms, 16 bands): from 3 s (20 irreducible k-points) to 4 s (297 irreducible k-points) on 4 vCPUs (Intel Xeon), summing to 13 s.", "Together these used 4.0 vCPU-hours."]}}